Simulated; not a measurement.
{"subject": "Si₃Ge with As on 6.25% of the Ge sites (7.5×10²⁰ cm⁻³)", "series": ["Dopants on 6.25% of the Ge sites of Si₃Ge (7.5×10²⁰ cm⁻³)", "As on Ge in Si₃Ge"], "host": {"name": "Si₃Ge", "space_group": "P-4m2", "conventional_vectors_ang": {"a": [0.0, -3.886, 0.0], "b": [3.886, 0.0, 0.0], "c": [0.0, 0.0, 5.493]}, "about": "Its lattice was relaxed beforehand in our DFT code, with r²SCAN. It's an ordered model of an alloy whose real crystals are usually disordered.", "conduction_edge_at": "M", "valence_edge_at": "Γ"}, "cell": {"about": "One neutral dopant in a periodic cell with the undoped lattice, so the dopants form an ordered array, all of them substitutional, with no pairs, clusters or compensating defects. It doesn't show whether so much can be dissolved, or how much of it would be active in a real sample. In particular, one neutral dopant can't form a negative DX centre by taking another's electron.", "formula": "Ge15Si48As", "nearest_dopants_apart_ang": 11.0, "vectors_ang": [[0.0, 0.0, -10.985], [7.771, 7.771, 5.493], [7.771, -7.771, -5.493]]}, "structure": {"method": "r²SCAN in VASP 6.6.1 (our patched build), on a k-mesh of 3×3×3, through Γ, with our own optimiser. PBEsol first relaxed 6 starts with no symmetry in a cell of 64 atoms: the dopant on its site, with its neighbours moved out or in, with a bond broken in either of two ways, and shaken. r²SCAN then relaxed the lowest few there, each with the symmetry that it nearly had, and the best once more with no symmetry and a bond stretched. A form with less symmetry is taken only if it's lower by about 0.03 eV. In r²SCAN, a dopant whose valence differs from the replaced atom's began with a moment, and unless one is given lost it, or was lower without it. A hybrid's own relaxation, which wasn't run, might trap a carrier that this leaves free.", "site": "Ge site, beside 4 Si", "point_group": "-42m", "keeps_the_site's_symmetry": true, "dopant's_move_ang": 0.0, "bonds_ang": ["Si 2.430", "Si 2.430", "Si 2.430", "Si 2.430"], "the_replaced_atom's_bonds_ang": ["Si 2.396", "Si 2.396", "Si 2.396", "Si 2.396"], "atoms_near_the_dopant_ang": ["As 0.000 0.000 0.000", "Si 0.000 1.971 1.421", "Si 1.971 0.000 -1.421", "Si -1.971 0.000 -1.421", "Si 0.000 -1.971 1.421", "Si 1.956 1.933 2.744", "Si -1.956 1.933 2.744", "Si -1.933 -1.956 -2.744", "Si 1.933 -1.956 -2.744", "Si 1.933 1.956 -2.744", "Si -1.933 1.956 -2.744", "Si -1.956 -1.933 2.744", "Si 1.956 -1.933 2.744", "Ge 3.891 0.000 0.015", "Ge -3.891 0.000 0.015", "Ge 0.000 3.891 -0.015", "Ge 0.000 -3.891 -0.015"]}, "lattice_strain": {"method": "r²SCAN in VASP 6.6.1 (our patched build): the doped cell's stress, less the undoped cell's and corrected for the plane waves' cutoff and the forces left on its atoms, over the host's stiffness. This is the strain that would free the cell, to first order, averaged over the dopant's orientations. It includes the free carriers' own effect. The bands below are at the undoped lattice, and the gap's further change is the undoped host's under this strain, in r²SCAN.", "known_error": "Against measured lattices, for 17 dopants in Si, Ge, diamond, GaAs, GaSb and two oxides, the median error in the strain over the dopants' density was 0.25 Å³, or 9%, with every sign right, which passed our check. In those oxides, Nb's in SrTiO₃ was 1% too large, and Sn's in In₂O₃ 37% too small. It has no layered host. ", "mean_linear_strain_percent": -0.06, "by_axis_percent": {"across c": -0.104, "along c": 0.027}, "linear_strain_over_the_dopants'_density_ang3": -0.8, "gap's_further_change_eV": -0.011}, "bands": {"method": "Each method is a self-consistent run in VASP 6.6.1 (our patched build) on the structure above, with a Gaussian smearing of 0.08 eV and no spin–orbit coupling. Our own script unfolds its orbitals by projecting them on the host's Bloch states. A doped cell's band edge is where most of the weight of the host's edge state has gone, so the dopant's own states may lie in the gap beyond it. Where the dopant splits degenerate states, an edge or valley is the mean of those that fold onto one k-point of the cell. Changes are from the same cell with no dopant, and an edge's own shift is against the mean potential at the cores of the host's atoms beyond the dopant's neighbours. A share on an atom is that of the weight within all the atoms' spheres. Carriers count as free where over half of their orbital (or 35%, if that gives a whole number of them) lies on the host's few states nearest the edge, or nearly all on its nearest dozen, and the edge itself holds some. Two filled orbitals that share one such state evenly count as one. The plane waves reach 330 eV, with the PAW files As_GW, Ge_GW and Si_GW. The undoped host's Fermi surface for that many carriers comes from fine k-meshes of its primitive cell, in the same method, at 0 K, and gives the rigid bands' values. The unfolded band's shift and slope at 2 pairs of k-points then give the values with the dopant, and those with the same carriers in a uniform background in its place. Those points lie away from the array's Bragg planes, on HSE06's surface for the nearest of 0.5, 1, 2 or 3 carriers in the cell. An ordered array also slows an orbital just by mixing in the host's states that it folds nearby, as a random alloy wouldn't. So the slope is divided by that which the same mixture of up to 14 of the nearest would have in the rigid bands. The Fermi level and the edges keep the array's repulsion between those states, except among nearly level ones, whose mean is taken. The optical mass is ne²/ε₀ωp², with ωp unscreened, so a measured plasma edge lies lower by about √ε∞. It has no enhancement by phonons. None of these functionals has the carriers' dynamical screening, which narrows a real doped crystal's gap, and only the hybrid has part of their exchange. The array folds host states near the conduction edge onto each other, and the dopant's self-consistent potential mixes them. The scattering potential is the root-mean-square matrix element between those that first become nearly level, about 0.21 eV from the edge and 0.57 Å⁻¹ apart, times the cell's volume. Where a second band is nearly level at the same wavevector, the mean includes the element with it too, which may be zero by symmetry. In the Born approximation the rate of scattering between them goes as its square. It isn't a mobility, and says nothing of scattering between other states. It's left out where the dopant mixes them strongly with further levels.", "known_error": "The masses missed our check against measured plasma energies: for 10 pairs of host and dopant, HSE06's median error was 32%, and the meta-GGAs' 19 to 34%. In HSE06, Mo in In₂O₃ got no mass, and counts as a miss. P in Ge was within 1%, Sn in In₂O₃ about 10% too light, C in GaAs 45% too heavy, and Nb in SrTiO₃ 65% too light. Two labs' masses for Al in ZnO themselves differ by a factor of 1.8. The rise of the absorption edge, or of the Fermi level over the valence edge, missed our check: for 10 donors in oxides and GaN, HSE06's was always above the measured one, by a median of 0.24 eV, or 82%, and the meta-GGAs' by 0.23 to 0.29 eV. It had the right order in 39 of the 41 pairs of one lab's samples that differ by over 0.05 eV. The gap's narrowing by carriers missed our check: for Si in β-Ga₂O₃ and Zn in GaAs, HSE06 gave only about 12% of that inferred from measurements, and the meta-GGAs about 5%. In our tests on F in ZnO and Al in Si, a cutoff of 620 eV with finer grids moved the meta-GGAs' change of gap, Fermi level and mass by at most 1%. For Al in 54 atoms of Si, a finer k-mesh moved HSE06's by 3%, 1% and under 1%. The array's shape matters. For 147 dopants in two shapes of cell, scaled to one concentration, r²SCAN's change of gap differed by a median of 0.012 eV (28% of it), and for one in ten by over 0.04 eV, or more than its own size. Between two shapes of cell, for 120 donors and acceptors in r²SCAN, the dopant's effect on the Fermi level differed by a median of 0.006 eV (2% of its depth), and for one in ten by over 0.04 eV (9%). Its effect on the mass differed by under 4% of the mass for nine in ten. ", "HSE06, a screened hybrid": {"k_mesh": "2×2×2, shifted off Γ", "spin": "It was run without spin.", "outcome": "Each dopant gives 1 free electron to the host's conduction band, or 7.5×10²⁰ cm⁻³.", "undoped_gap_eV": 0.908, "gap_change_eV": -0.091, "conduction_edge": {"shift_eV": -0.148, "weight_kept_percent": 93, "on_the_dopant_percent": 5.6}, "valence_edge": {"shift_eV": -0.057, "weight_kept_percent": 99, "on_the_dopant_percent": 1.4}, "next_valleys": [{"band": "conduction", "at": "0.33 of the way from Γ to Z", "from_the_edge_when_undoped_eV": 0.179, "change_eV": 0.056}], "free_electrons": {"with_the_dopant": {"fermi_level_above_the_conduction_edge_eV": 0.459, "fermi_level_above_the_valence_edge_eV": 1.276, "optical_mass_in_electron_masses": 0.43, "unscreened_plasma_energy_eV": 1.56}, "undoped_in_a_uniform_background": {"gap_change_eV": -0.038, "fermi_level_above_the_conduction_edge_eV": 0.409, "optical_mass_in_electron_masses": 0.426, "unscreened_plasma_energy_eV": 1.56}, "undoped_with_rigid_bands": {"fermi_level_above_the_conduction_edge_eV": 0.404, "optical_mass_in_electron_masses": 0.431, "optical_mass_by_axis": {"across c": 0.441, "along c": 0.413}, "unscreened_plasma_energy_eV": 1.55, "states_at_the_fermi_level_per_eV_cm3": 4.1e+21}}, "band_at_the_fermi_surface": {"slope_over_the_undoped_band's": 1.0, "at_each_pair_of_k_points": [1.01, 1.0], "with_only_the_seven_nearest_put_down_to_the_array": 1.0, "with_the_array's_own_slowing": 0.97, "weight_kept_percent": 94, "on_the_dopant_percent": 4.4, "mostly_in_its_shell": "s", "on_the_replaced_atom_when_undoped_percent": 1.7}, "scattering_potential_for_electrons_eV_ang3": 27.0}, "r²SCAN, a meta-GGA": {"k_mesh": "6×6×6, shifted off Γ", "spin": "It was run without spin.", "outcome": "Each dopant gives 1 free electron to the host's conduction band, or 7.5×10²⁰ cm⁻³.", "undoped_gap_eV": 0.553, "gap_change_eV": -0.051, "conduction_edge": {"shift_eV": -0.11, "weight_kept_percent": 94, "on_the_dopant_percent": 5.3}, "valence_edge": {"shift_eV": -0.058, "weight_kept_percent": 99, "on_the_dopant_percent": 1.5}, "next_valleys": [{"band": "conduction", "at": "0.33 of the way from Γ to Z", "from_the_edge_when_undoped_eV": 0.189, "change_eV": 0.043}], "free_electrons": {"with_the_dopant": {"fermi_level_above_the_conduction_edge_eV": 0.443, "fermi_level_above_the_valence_edge_eV": 0.945, "optical_mass_in_electron_masses": 0.446, "unscreened_plasma_energy_eV": 1.53}, "undoped_in_a_uniform_background": {"gap_change_eV": -0.001, "fermi_level_above_the_conduction_edge_eV": 0.397, "optical_mass_in_electron_masses": 0.442, "unscreened_plasma_energy_eV": 1.53}, "undoped_with_rigid_bands": {"fermi_level_above_the_conduction_edge_eV": 0.403, "optical_mass_in_electron_masses": 0.442, "optical_mass_by_axis": {"across c": 0.451, "along c": 0.425}, "unscreened_plasma_energy_eV": 1.53, "states_at_the_fermi_level_per_eV_cm3": 4.2e+21}, "rigid_bands'_change_with_spin_orbit_coupling": {"fermi_level's_depth_eV": 0.0, "optical_mass_percent": 0}}, "band_at_the_fermi_surface": {"slope_over_the_undoped_band's": 0.99, "at_each_pair_of_k_points": [0.99, 0.99], "with_only_the_seven_nearest_put_down_to_the_array": 0.99, "with_the_array's_own_slowing": 0.96, "weight_kept_percent": 94, "on_the_dopant_percent": 4.4, "mostly_in_its_shell": "s", "on_the_replaced_atom_when_undoped_percent": 1.7}, "scattering_potential_for_electrons_eV_ang3": 21.0}, "TASK, a meta-GGA made for band gaps": {"k_mesh": "6×6×6, shifted off Γ", "spin": "It was run without spin.", "outcome": "Each dopant gives 1 free electron to the host's conduction band, or 7.5×10²⁰ cm⁻³.", "undoped_gap_eV": 0.757, "gap_change_eV": -0.077, "conduction_edge": {"shift_eV": -0.141, "weight_kept_percent": 95, "on_the_dopant_percent": 5.1}, "valence_edge": {"shift_eV": -0.064, "weight_kept_percent": 99, "on_the_dopant_percent": 1.5}, "next_valleys": [{"band": "conduction", "at": "0.33 of the way from Γ to Z", "from_the_edge_when_undoped_eV": 0.254, "change_eV": 0.059}], "free_electrons": {"with_the_dopant": {"fermi_level_above_the_conduction_edge_eV": 0.513, "fermi_level_above_the_valence_edge_eV": 1.193, "optical_mass_in_electron_masses": 0.436, "unscreened_plasma_energy_eV": 1.54}, "undoped_in_a_uniform_background": {"gap_change_eV": -0.025, "fermi_level_above_the_conduction_edge_eV": 0.466, "optical_mass_in_electron_masses": 0.43, "unscreened_plasma_energy_eV": 1.55}, "undoped_with_rigid_bands": {"fermi_level_above_the_conduction_edge_eV": 0.456, "optical_mass_in_electron_masses": 0.431, "optical_mass_by_axis": {"across c": 0.447, "along c": 0.403}, "unscreened_plasma_energy_eV": 1.55, "states_at_the_fermi_level_per_eV_cm3": 4e+21}}, "band_at_the_fermi_surface": {"slope_over_the_undoped_band's": 0.99, "at_each_pair_of_k_points": [0.99, 0.99], "with_only_the_seven_nearest_put_down_to_the_array": 0.99, "with_the_array's_own_slowing": 0.95, "weight_kept_percent": 93, "on_the_dopant_percent": 4.5, "mostly_in_its_shell": "s", "on_the_replaced_atom_when_undoped_percent": 1.6}, "scattering_potential_for_electrons_eV_ang3": 30.0}, "LAK, a meta-GGA made for gaps and bonding": {"k_mesh": "6×6×6, shifted off Γ", "spin": "It was run without spin.", "outcome": "Each dopant gives 1 free electron to the host's conduction band, or 7.5×10²⁰ cm⁻³.", "undoped_gap_eV": 0.929, "gap_change_eV": -0.058, "conduction_edge": {"shift_eV": -0.117, "weight_kept_percent": 93, "on_the_dopant_percent": 5.8}, "valence_edge": {"shift_eV": -0.059, "weight_kept_percent": 99, "on_the_dopant_percent": 1.4}, "next_valleys": [{"band": "conduction", "at": "0.33 of the way from Γ to Z", "from_the_edge_when_undoped_eV": 0.156, "change_eV": 0.048}], "free_electrons": {"with_the_dopant": {"fermi_level_above_the_conduction_edge_eV": 0.411, "fermi_level_above_the_valence_edge_eV": 1.282, "optical_mass_in_electron_masses": 0.459, "unscreened_plasma_energy_eV": 1.5}, "undoped_in_a_uniform_background": {"gap_change_eV": 0.003, "fermi_level_above_the_conduction_edge_eV": 0.359, "optical_mass_in_electron_masses": 0.454, "unscreened_plasma_energy_eV": 1.51}, "undoped_with_rigid_bands": {"fermi_level_above_the_conduction_edge_eV": 0.365, "optical_mass_in_electron_masses": 0.454, "optical_mass_by_axis": {"across c": 0.462, "along c": 0.437}, "unscreened_plasma_energy_eV": 1.51, "states_at_the_fermi_level_per_eV_cm3": 4.4e+21}}, "band_at_the_fermi_surface": {"slope_over_the_undoped_band's": 0.99, "at_each_pair_of_k_points": [0.99, 0.99], "with_only_the_seven_nearest_put_down_to_the_array": 0.99, "with_the_array's_own_slowing": 0.96, "weight_kept_percent": 93, "on_the_dopant_percent": 4.6, "mostly_in_its_shell": "s", "on_the_replaced_atom_when_undoped_percent": 1.6}, "scattering_potential_for_electrons_eV_ang3": 23.0}, "agreement": "The methods agree on the number of free carriers. At the undoped lattice the gap narrows in HSE06, r²SCAN, TASK and LAK. Against the rigid bands', the optical mass changes by no more than 8% in HSE06, r²SCAN, TASK and LAK."}, "run_times": ["PBEsol relaxation of a doped cell in VASP, 6 runs (64 atoms): 166 to 451 s each on 8 vCPUs (AMD EPYC, Intel Xeon).", "r²SCAN relaxation of a doped cell in VASP (64 atoms): 679 s on 16 vCPUs (AMD EPYC).", "r²SCAN relaxation of a doped cell in VASP (64 atoms): 820 s on 32 vCPUs (AMD EPYC).", "r²SCAN bands of the doped cell in VASP (64 atoms): 842 s on 32 vCPUs (AMD EPYC).", "r²SCAN stress of the doped cell in VASP (64 atoms): 880 s on 32 vCPUs (AMD EPYC).", "r²SCAN stress of the undoped cell in VASP (64 atoms): 1,461 s on 32 vCPUs (AMD EPYC).", "r²SCAN bands of the undoped cell in VASP (64 atoms): 530 s on 32 vCPUs (Intel Xeon).", "r²SCAN bands of the undoped cell with carriers in a uniform background in VASP (64 atoms): 568 s on 32 vCPUs (AMD EPYC).", "TASK bands of the doped cell in VASP (64 atoms): 716 s on 32 vCPUs (Intel Xeon).", "TASK bands of the undoped cell in VASP (64 atoms): 717 s on 32 vCPUs (Intel Xeon).", "TASK bands of the undoped cell with carriers in a uniform background in VASP (64 atoms): 790 s on 32 vCPUs (Intel Xeon).", "LAK bands of the doped cell in VASP (64 atoms): 597 s on 32 vCPUs (Intel Xeon).", "LAK bands of the undoped cell in VASP (64 atoms): 839 s on 32 vCPUs (Intel Xeon).", "LAK bands of the undoped cell with carriers in a uniform background in VASP (64 atoms): 668 s on 32 vCPUs (Intel Xeon).", "HSE06 bands of the doped cell in VASP (64 atoms): 1,444 s on 32 vCPUs (Intel Xeon).", "HSE06 bands of the undoped cell in VASP (64 atoms): 1,950 s on 32 vCPUs (AMD EPYC).", "HSE06 bands of the undoped cell with carriers in a uniform background in VASP (64 atoms): 1,661 s on 32 vCPUs (Intel Xeon)."]}